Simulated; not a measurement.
{"step": "Mo((CH3)3CN)2(N(CH3)2)2* → Mo(CH3C(CH2)(CH3)N)((CH3)3CN)(N(CH3)2)2* + H*", "covered_by": "Zn*, 25 in the cell, or 14.3 a nm²", "face": "Mo(110)", "about": "Part of a network of reactions for the thermal atomic layer deposition of Mo on itself. The slab was cut from the crystal at rev-vdW-DF2's lattice (a = 3.149 Å), and is 6.7 Å thick, with its lowest 50% of atoms held. In rev-vdW-DF2's tests of this slab with Cl, CO and an adatom, a finer k-mesh than the energies' moved an energy of adsorption by up to 0.03 eV (1.5%), a wider cell (where the site was the same) by 0.02 eV (0.8%), and more held layers by 0.02 eV (0.9%), where the percentages are of those energies' mean size. ", "method": "Plane-wave PAW DFT in our DFT code. rev-vdW-DF2 made the structures and vibrations, from starts that learned potentials proposed, and r²SCAN+rVV10, optB88-vdW and RPBE are single points on those structures. optB88-vdW is close kin to rev-vdW-DF2, so their agreement shows little. RPBE has no dispersion, so it binds large fragments too weakly, to the slab and to each other. A star marks what is adsorbed. Energies are electronic, with no zero-point energy unless they say so. PET-MAD ran with D3 dispersion. The slab is Mo100, with its lowest 50 atoms held, in a cell of 1.75 nm² by 30 Å, with a dipole correction. Its k-mesh is 2×2 shifted for structures and 3×3 for energies, which are extrapolated from a Gaussian smearing of 0.2 eV. Each energy had a search for lower electronic states. rev-vdW-DF2's also tested for a magnet, and the other methods have spin only where it found one. In a bond or a structure the slab's atoms are marked (s) and the layer's (l), and z is from the slab's highest atom under the layer alone. Atoms count as bonded within 1.22 times the sum of their covalent radii plus 0.1 Å, and hollows of different stacking aren't told apart. Wavenumbers are with the slab held still, so by the reduced mass the stretch of a bond to one of its atoms is too low, by up to about half where that atom is much the lighter. The layer is held still too, so the stretch of a heavy atom's bond to one of its light atoms can be several times too low. The layer serves as the surface. Its atoms stay near their places in the lowest arrangement found in which all touch the slab, and none of the slab's moves by over about 1.8 Å. Each energy is taken against that layer alone. Whatever the equation names is added to the whole layer. Whether such a layer would form, or last at a process's temperature, isn't tested here. Each reactant and product is at its lowest found, in a cell of its own with the whole layer. But Mo((CH3)3CN)2(N(CH3)2)2* was sought by landing the free molecule, so a lower form may lie behind a barrier. A path may pass through such a form, and the values still count from the given one.", "the_layer_alone_in_rev-vdW-DF2": {"copies_by_their_bonds": {"Zn to 4 Mo": 25}, "contacts_of_bonding_length_between_copies": {"Zn–Zn": 50}}, "search": "The learned potential PET-MAD began 18 scans and 40 guesses with the bonds half made, and refined the lowest. DFT tried 2 of its lowest paths, and a lower one may exist. Moves between sites are taken to be faster than the step.", "known_errors": ["Against 15 barriers of small molecules on Ru, Rh, Ir and NiAl, derived from measurements (three are those of functionals that match molecular beams, one of them RPBE), the mean absolute error was 0.41 eV (46% of the mean size) in rev-vdW-DF2, 0.50 (55%) in r²SCAN+rVV10, 0.35 (39%) in optB88-vdW and 0.16 (18%) in RPBE. On average rev-vdW-DF2 put the 7 from the gas 0.56 eV (77%) too low, the 5 splittings on the surface 0.29 eV (31%) too low and the 3 recombinations 0.28 eV (22%) too high. In rev-vdW-DF2, 29 differences between them of over 0.2 eV (0.87 on average) were 58% off, and 86% had the right sign. So rev-vdW-DF2 missed our pass mark (0.2 eV and 25%, with differences under 50% off and 85% right in sign). RPBE met it. Trends between faces are barely tested. No measured case had a halogen, a precursor or a large ligand, or was on Mo or a silicide.", "In all 26 whole reactions that were checked against tabulated enthalpies (of metal halides, carbonyls and RuO₄), all four methods put the way from the gaseous precursor to the film too far uphill, by a mean 1.6 to 1.9 eV a molecule (47% to 57% of the mean size). Their spread doesn't show this error, and how it's shared among the steps is unknown.", "That check is of clean faces. Among spectators only two values were checked, water's binding among O on Ru and CO's barrier to burning among O on Rh (with 0.44 of a layer, against the measured 0.5), and the mean absolute error was 0.18 eV (20% of the mean size) in rev-vdW-DF2, 0.33 (37%) in r²SCAN+rVV10, 0.18 (21%) in optB88-vdW and 0.27 (30%) in RPBE. These are too few for a pass.", "A lower arrangement may exist. A fragment that is no step's reactant has seldom had such a start.", "Of 161 random states and tops on covered faces, a search twice as long from another seed found one lower by over 0.1 eV for 29 (18%), by 1.12 eV at most, and only a higher one for 25. It found one for 1 of the 2 that had none.", "In 14 random cases with no spin in the narrower cells, VASP's r²SCAN+rVV10 gave the saddles' heights over their two ends within 0.008 eV of this program's on average (1.0% of their mean size), and 0.04 eV at worst."], "outcome": "The top is a saddle that was converged on DFT's forces, with a negative curvature along its mode. DFT relaxations from its two sides gave the structures before and after it. Those could stop at 0.05 eV/Å, so either may be a shelf and no true minimum.", "top_above_the_reactants_eV": {"covered": {"rev-vdW-DF2": 1.84, "r²SCAN+rVV10": 1.75, "optB88-vdW": 1.93, "RPBE": 2.22, "range": "0.47 eV, 24% of their mean size (0.18 eV without RPBE)"}, "clean": {"rev-vdW-DF2": 0.76, "r²SCAN+rVV10": 0.8, "optB88-vdW": 0.86, "RPBE": 0.95}}, "top_above_the_free_molecule_eV": {"covered": {"rev-vdW-DF2": 0.66, "r²SCAN+rVV10": 0.01, "optB88-vdW": 0.5, "RPBE": 3.76, "range": "3.75 eV, 304% of their mean size (0.65 eV without RPBE)", "signs": "too near zero to tell"}, "clean": {"rev-vdW-DF2": -3.92, "r²SCAN+rVV10": -4.48, "optB88-vdW": -3.82, "RPBE": 0.51}}, "rise_of_the_top_from_the_clean_face_eV": {"rev-vdW-DF2": 4.57, "r²SCAN+rVV10": 4.49, "optB88-vdW": 4.32, "RPBE": 3.25, "range": "1.32 eV, 32% of their mean size (0.25 eV without RPBE)", "signs": "agree"}, "rates": {"about": "By transition-state theory, at kT/h over the highest in free energy of the top and the two sides, with no tunnelling, diffusion or count of equivalent paths. Where two fragments meet, a constant is per site, and is to be multiplied by both coverages. The adsorbate's atoms vibrate harmonically on a rigid slab, with imaginary modes and those under 50 cm⁻¹ raised to that, which understates the entropy of what is loosely bound. They leave out the layer's own vibrations and the entropy of its arrangements. The products apart have no energy here, so no rise to them is counted.", "°C": [200, 300, 400], "forward": {"rev-vdW-DF2_zero_point_change_to_the_top_eV": -0.24, "rev-vdW-DF2_prefactor_over_the_top_at_300_°C_per_s": "1.6e+12", "log10_rate_constant_per_s": {"rev-vdW-DF2": [-4.9, -1.8, 0.3], "r²SCAN+rVV10": [-3.9, -1.0, 1.0], "optB88-vdW": [-5.9, -2.7, -0.4], "RPBE": [-8.9, -5.2, -2.5], "range": [5.0, 4.2, 3.5], "range_without_RPBE": [2.0, 1.7, 1.4]}}, "from_the_gas": {"about": "Of an ideal gas that is trapped at every collision, and then either leaves or takes this step, on 15 sites a nm².", "collisions_per_site_and_s_at_10_Pa": [4500.0, 4100.0, 3700.0], "log10_chance_per_collision": {"rev-vdW-DF2": [-15.5, -14.5, -13.7], "r²SCAN+rVV10": [-8.6, -8.8, -8.9], "optB88-vdW": [-13.8, -13.1, -12.5], "RPBE": [-48.5, -41.7, -36.9], "range": [39.9, 32.9, 28.0], "range_without_RPBE": [6.9, 5.7, 4.8]}}}, "in_rev-vdW-DF2": {"apart": {"Mo((CH3)3CN)2(N(CH3)2)2*": "Mo to 2 Zn; N to 1 Zn (×2)"}, "along_the_path": {"before": {"eV_against_the_top_on_the_structures_mesh": -1.77, "parting_C21–H24_Å": 1.1, "bonded": "Mo to 2 Zn; N to 1 Zn (×2)"}, "top": {"eV_against_the_top_on_the_structures_mesh": 0.0, "parting_C21–H24_Å": 1.74, "bonded": "Mo to 3 Zn; C to 1 Zn; H to 2 Zn; N to 1 Zn (×3)"}, "after": {"eV_against_the_top_on_the_structures_mesh": -0.88, "parting_C21–H24_Å": 3.2, "bonded": "Mo to 3 Zn; C to 1 Zn; H to 1 Zn; N to 1 Zn (×3)"}}, "at_the_top": {"bonds_to_the_slab_Å": {"Mo1–Zn(l)": [3.11, 3.11, 3.13], "C21–Zn(l)": [2.23], "H24–Zn(l)": [1.76, 1.85], "N29–Zn(l)": [2.26], "N34–Zn(l)": [2.18], "N43–Zn(l)": [2.18]}, "own_bonds_Å": {"C2–C6": 1.54, "C6–C7": 1.54, "C6–C11": 1.54, "Mo1–N15": 1.76, "C6–N15": 1.45, "C16–C20": 1.54, "C20–C21": 1.53, "C20–C25": 1.54, "Mo1–N29": 1.81, "C20–N29": 1.48, "Mo1–N34": 2.09, "C30–N34": 1.47, "N34–C35": 1.47, "Mo1–N43": 2.08, "C39–N43": 1.47, "N43–C44": 1.47}, "bader_charge_e": -0.66, "bader_charges_e": {"Mo1": 1.94, "C2": 0.03, "C6": 0.39, "C7": 0.03, "C11": 0.03, "N15": -1.02, "C16": 0.02, "C20": 0.35, "C21": -0.22, "C25": 0.02, "N29": -1.05, "C30": 0.29, "N34": -1.1, "C35": 0.29, "C39": 0.3, "N43": -1.1, "C44": 0.29}, "work_function_eV": {"the_layer_alone": 4.58, "with_it": 3.2}, "wavenumbers_cm-1": "1097i 44 47 56 66 75 82 87 102 107 140 150 164 173 187 188 194 201 204 209 214 227 232 243 262 265 272 284 288 291 299 304 315 324 330 352 368 385 393 424 436 455 486 503 507 521 527 547 558 596 720 786 818 888 890 892 893 895 916 929 972 1002 1009 1009 1011 1014 1018 1025 1055 1057 1099 1100 1102 1108 1112 1126 1161 1180 1185 1187 1189 1192 1197 1205 1331 1340 1341 1352 1369 1371 1372 1390 1393 1395 1397 1403 1407 1412 1415 1418 1419 1423 1426 1430 1432 1433 1437 1437 1441 1446 1449 1464 2828 2835 2859 2864 2908 2918 2919 2920 2923 2925 2942 2947 2949 2952 2967 2975 2977 2980 2988 2995 3009 3014 3014 3021 3022 3022 3034 3035 3038", "structure_Å": "Mo1 0.00 0.00 4.92; C2 -0.50 -1.23 8.71; H3 -1.47 -0.73 8.65; H4 -0.26 -1.39 9.77; H5 -0.59 -2.22 8.23; C6 0.61 -0.40 8.04; C7 0.72 0.97 8.74; H8 -0.22 1.53 8.66; H9 0.96 0.83 9.80; H10 1.52 1.57 8.28; C11 1.95 -1.14 8.16; H12 2.76 -0.57 7.70; H13 1.90 -2.12 7.66; H14 2.19 -1.31 9.22; N15 0.27 -0.18 6.65; C16 -2.54 2.96 5.40; H17 -2.36 3.46 4.43; H18 -1.68 3.19 6.05; H19 -3.45 3.41 5.83; C20 -2.72 1.44 5.25; C21 -4.00 1.06 4.51; H22 -4.15 -0.03 4.55; H23 -4.88 1.52 4.99; H24 -4.26 2.34 3.36; C25 -2.82 0.85 6.67; H26 -3.70 1.27 7.17; H27 -1.92 1.11 7.26; H28 -2.92 -0.24 6.64; N29 -1.54 0.88 4.55; C30 2.86 0.82 5.05; H31 2.87 0.93 6.15; H32 3.70 1.42 4.64; H33 3.04 -0.23 4.79; N34 1.58 1.29 4.50; C35 1.33 2.65 5.01; H36 0.41 3.07 4.57; H37 2.17 3.32 4.74; H38 1.23 2.65 6.11; C39 -1.75 -2.41 5.00; H40 -2.56 -1.78 4.60; H41 -1.96 -3.46 4.70; H42 -1.77 -2.36 6.11; N43 -0.44 -1.99 4.48; C44 0.57 -2.91 5.00; H45 1.59 -2.59 4.71; H46 0.41 -3.93 4.60; H47 0.51 -2.96 6.11; Zn(l) -1.34 1.02 2.30; Zn(l) -0.32 -1.69 2.33; Zn(l) 1.46 1.01 2.34; Zn(l) -4.07 0.97 2.28; Zn(l) -4.91 3.63 2.21"}}, "notes": ["Mo((CH3)3CN)2(N(CH3)2)2* is bound differently on the clean face (Mo to 4 Mo; N to 1 Mo (×4)), so the two faces' values are of unlike states.", "Mo((CH3)3CN)2(N(CH3)2)2* is taken as it lands from the gas, with no full bond from its Mo to the slab. A form with one may be much lower, and may be the one in which it lands on another face.", "The two faces' tops are bound in unlike ways, so their difference includes a change of path.", "In RPBE the reactant lies above the free molecule at this structure, so barriers and rates from that state mean little there."], "run_times": ["a search for a fragment's layers with the learned potential PET-MAD (137 atoms): 2,254 s on 16 vCPUs (AMD EPYC).", "anneals by molecular dynamics, and relaxations with a learned potential, and not DFT (125 atoms): 164 s on one shared H100.", "relaxations with a learned potential, and not DFT (125 atoms): 1 s on one shared H100.", "rev-vdW-DF2 relaxation of a slab in our DFT code (125 atoms): 340 s on 16 vCPUs (Intel Xeon).", "rev-vdW-DF2 single point on a slab in our DFT code, with a search for lower electronic states, 2 runs (125 atoms): 141 to 815 s each on 16 vCPUs (AMD EPYC, Intel Xeon).", "a search for a fragment's poses with the learned potential PET-MAD (172 atoms): 1,450 s on 16 vCPUs (Intel Xeon).", "a search for a step's saddles with the learned potential PET-MAD (172 atoms): 4,580 s on 16 vCPUs (AMD EPYC).", "rev-vdW-DF2 search for a saddle and its ends in our DFT code, with the learned potential PET-MAD choosing the steps (172 atoms): 3,931 s on 16 vCPUs (AMD EPYC).", "a run of our DFT code that needed more memory, 2 runs (125 to 172 atoms): 448 to 467 s each on 16 vCPUs (Intel Xeon).", "rev-vdW-DF2 single point on a slab in our DFT code, with a search for lower electronic states, 2 runs (125 to 172 atoms): 629 to 661 s each on 32 vCPUs (Intel Xeon).", "r²SCAN+rVV10 single point on a slab in our DFT code, with a search for lower electronic states, 2 runs (125 to 172 atoms): 774 to 1,490 s each on 16 vCPUs (AMD EPYC).", "optB88-vdW single point on a slab in our DFT code, with a search for lower electronic states, 2 runs (125 to 172 atoms): 264 to 307 s each on 16 vCPUs (AMD EPYC, Intel Xeon).", "RPBE single point on a slab in our DFT code, with a search for lower electronic states, 2 runs (125 to 172 atoms): 145 to 239 s each on 16 vCPUs (AMD EPYC).", "rev-vdW-DF2 force constants of an adsorbate by finite differences in our DFT code, 8 runs (172 atoms): 2,429 to 4,170 s each on 16 vCPUs (AMD EPYC, Intel Xeon)."]}